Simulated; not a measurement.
{"formula": "Y3Mn3S8", "space_group": "R-3m", "property": "magnetocrystalline anisotropy and orbital moments", "method": {"name": "r²SCAN with spin–orbit coupling, in the projected form, by second variation, summed by tetrahedra", "program": "dft", "known_error": "On 20 ferromagnetic metals in our tests, given their measured structures and orders, it had the measured easy direction for 16 and the anisotropy constant within a factor of two for 10, but another order can reverse its sign. r²SCAN has no unique form for spins that can tilt. On 60 random magnets with small cells, in the DFT code but with smearing, older PAW data and coarser k-meshes, the spin–orbit part in its multicollinear form, which we trust less, differed from the projected form's by a median of 21%, and had the other sign for 6. In the projected form, second variation came within 10% of self-consistent runs for 56 of the 58 of those that had both."}, "notes": ["The anisotropy is for 0 K, and includes the dipolar energy. We haven't tested the orbital moments against measurements.", "An element's sites are numbered as they come in the structure.", "The remaining notes are on the crystal's structure and ground state.", "Without a U, r²SCAN can turn an insulating sulfide or selenide with moments into a metal, as r²SCAN did GaV₄S₈ in our tests, though most such metals had no gap in HSE06 either.", "r²SCAN can give a metal moments that are too large, or that the real one lacks, and can choose the wrong order."], "caution": "The crystal's structure or ground state is in some doubt; see the notes after the results.", "values": {"anisotropy_constant_MJ_per_m3": -0.014, "anisotropy_energy_meV_per_magnetic_atom": -0.0094, "easy_plane_at_right_angles_to": "c", "direction_is_clear_of_the_k_point_error": true, "field_that_turns_it_out_of_the_plane_T": 0.07, "spin_magnetisation_T": 0.51, "orbital_moments_μB": {"spins along c": {"Mn2": 0.004}, "spins along a": {"Mn2": 0.003}}}, "structure": {"cell": {"a": 7.751, "c": 18.609}, "sites": [["Y", "9d", 0.5, 0, 0.5], ["Mn", "3a", 0, 0, 0], ["Mn", "6c", 0, 0, 0.3764], ["S", "6c", 0, 0, 0.2473], ["S", "18h", 0.1574, 0.8426, 0.0783]], "relaxed_in": "r²SCAN", "starting_structure": "a calculated one from the Alexandria database"}, "ground_state": {"method": "r²SCAN", "program": "dft", "energy_above_hull_meV_per_atom": 67, "magnetic_order": "ferromagnetic", "kind_of_order_is_decided_in_this_method": false}, "notes_on_the_results": {"notes": ["Spin–orbit coupling is added to the collinear state by second variation. In r²SCAN the spin moments within atomic spheres are Y 0.03, Mn1 4.06, Mn2 4.22 μB.", "The spins lie in the plane at right angles to c. Along c they cost 0.0094 meV per magnetic atom more, so K = −0.0140 MJ/m³, to within about 0.0006 from the k-points and how they are summed.", "In meV per magnetic atom, the energy along a less that along c is made of +0.0077 from spin–orbit coupling in second variation with smearing, +0.0000 from removing the smearing and −0.0170 from the dipolar fields between the atoms (without a sample's shape). Half the change in each element's spin–orbit energy is Y +0.0003, Mn +0.0061, S +0.0012. That splits what two elements cause together equally between them, and would add up to the first part if second order were exact.", "Orbital moments are means over a site's atoms, projected on orthogonalised (Löwdin) atomic orbitals, in second variation, and positive where parallel to the atom's spin.", "As a magnet it has no easy axis, and so no magnetic hardness.", "The dipolar part is summed over the spin density of the run without spin–orbit coupling. It leaves out each atom's field on itself, taking an atom to be all the points that lie nearest to it. With touching spheres as the atoms, it would be −0.0150 meV per magnetic atom, in place of −0.0170.", "In its projected form, r²SCAN sees the spin density only along the direction that is being tested, so a tilt of the spins away from that direction has no exchange field.", "The finest k-mesh has 1,000 points. The directions' energies are summed on it by tetrahedra, which have no smearing but converge more slowly with the k-mesh. The density, the spin and orbital moments and the elements' shares have a Gaussian smearing of 0.1 eV. The PAW data and the cutoff, of 528 eV, are the defaults of the DFT code.", "The remaining notes are on the crystal's structure and ground state.", "The magnetic order is undecided, since the lowest states are too close to rank with confidence."]}, "run_times": {"this_property": ["r²SCAN single point (14 atoms, 5×5×5 k-mesh, spin-polarised): 42 s on 4 vCPUs (Intel Xeon).", "NumPy and SciPy, dipolar sum over the spin density: 22 s on 4 vCPUs (Intel Xeon).", "r²SCAN single point with force-theorem magnetic anisotropy, continued from the converged state (14 atoms, 5×5×5 k-mesh, 10×10×10 k-mesh for the non-self-consistent bands, spin-polarised): 6.0 min on 4 vCPUs (Intel Xeon).", "Together these used 28 vCPU-minutes."]}}